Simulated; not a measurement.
{"formula": "Ba2MnS3", "space_group": "Pnma", "property": "band gap and magnetic moments under pressure", "method": {"name": "r²SCAN+rVV10, from cells of slightly less and more volume with the shape and atoms relaxed, at 0 K", "program": "dft", "known_error": "In our tests of r²SCAN on nine mostly stiff crystals without moments, the gap's dE/d ln V was on average 1.0 eV from the measured one and its dE/dP 7 meV per GPa, though a soft crystal's error per GPa can be many times that, and those tests say nothing of a magnet's slopes."}, "notes": ["The remaining notes are on the crystal's structure and ground state.", "Without a U, the gap in r²SCAN+rVV10 of a compound with moments on an open d shell can be several times too narrow.", "r²SCAN+rVV10 can choose the wrong magnetic order, or give one to a crystal that really has none."], "values": {"gap_slope_with_pressure_meV_per_GPa": -47.9, "gap_slope_with_log_volume_eV": 2.31, "least_direct_gap_slope_with_log_volume_eV": 2.31, "log_moment_slope_with_log_volume": 0.09, "hydrostatic_bulk_modulus_GPa": 48.2}, "structure": {"cell": {"a": 8.795, "b": 4.295, "c": 17.057}, "sites": [["Ba", "4c", 0.0814, 0.25, 0.2131], ["Ba", "4c", 0.2417, 0.25, 0.9557], ["Mn", "4c", 0.1267, 0.25, 0.6326], ["S", "4c", -0.0053, 0.25, 0.3989], ["S", "4c", 0.1808, 0.25, 0.7709], ["S", "4c", 0.372, 0.25, 0.5723]], "relaxed_in": "r²SCAN+rVV10", "starting_structure": "a measured one from the Crystallography Open Database"}, "ground_state": {"method": "r²SCAN+rVV10", "program": "dft", "energy_above_hull_meV_per_atom": 0, "band_gap_eV": 1.97, "magnetic_order": "antiferromagnetic"}, "notes_on_the_results": {"notes": ["With 2% less and more volume (steps of 0.02 in ln V), and the shape and atoms relaxed, in the same magnetic order, the pressure changes by +1.01 and −0.92 GPa, which is a bulk modulus of 48.2 GPa. Each 1% of volume changes a by 0.38%, b by 0.28% and c by 0.34%.", "The r²SCAN+rVV10 gap changes by −47 meV when squeezed and by +45 meV when stretched, so dE/d ln V is 2.31 eV and dE/dP is −47.9 meV per GPa.", "The gap stays direct, so the least direct gap has nearly the same slope.", "The integral of the spin density's size, which is 0.81 μB per atom, changes by −0.19% when squeezed and by +0.18% when stretched, so d ln m/d ln V is 0.09."]}, "run_times": {"this_property": ["r²SCAN+rVV10 relaxation in a fixed cell, 7 runs (48 atoms, 36 k-points, spin-polarised): from 55 s (1 step) to 3.4 min (3 steps) on 16 vCPUs, summing to 13 min.", "r²SCAN+rVV10 single point with band energies, 3 runs (48 atoms, 36 k-points, bands at 40 k-points, spin-polarised): 1.7 to 2.4 min each on 16 vCPUs (AMD EPYC), summing to 5.8 min.", "Together these used 4.9 vCPU-hours."]}}